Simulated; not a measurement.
{"formula": "Sr3CrV2O9", "space_group": "P-3m1", "property": "band gap", "method": {"name": "HSE06, without phonons or spin–orbit coupling", "program": "The DFT code, with its own PAW data", "known_error": "In our tests on 44 magnetic insulators of 3d metals, HSE06 missed the measured gap, mostly an edge of absorption, by 0.7 eV on average, and was usually too wide."}, "notes": ["HSE06 can hold up moments and open a false gap in a compound that is really a metal, as many with one d electron or a mixed valence are.", "The remaining notes are on the crystal's structure and ground state.", "r²SCAN+U can choose the wrong magnetic order, or give one to a crystal that really has none."], "caution": "The crystal's structure or ground state is in some doubt; see the notes after the results.", "values": {"band_gap_eV": 0.84, "gap_type": null, "least_direct_gap_eV": null, "sizes_of_the_largest_moments_within_atomic_spheres_μB": {"Cr": 2.49, "V": 0.76}}, "structure": {"cell": {"a": 5.429, "c": 6.656}, "sites": [["Sr", "1a", 0, 0, 0], ["Sr", "2d", "1/3", "2/3", 0.3328], ["Cr", "1b", 0, 0, 0.5], ["V", "2d", "1/3", "2/3", 0.8287], ["O", "3e", 0.5, 0, 0], ["O", "6i", 0.1698, 0.8302, 0.6716]], "relaxed_in": "r²SCAN+U (U = 1 eV on Cr and 1 eV on V)", "starting_structure": "a calculated one from the Alexandria database"}, "ground_state": {"method": "r²SCAN+U", "program": "dft", "energy_above_hull_meV_per_atom": 40, "band_gap_eV": 0.0, "magnetic_order": "ferrimagnetic"}, "notes_on_the_results": {"notes": ["By itself the majority spin has a gap of 2.25 eV, and the minority spin one of 0.84.", "The band edges were sought over the whole zone, but the least direct gap wasn't.", "HSE06's state is the lowest that the DFT code found in a search among other orbitals, spin states and valences, in the ground state's cell and magnetic order.", "It lies 11 meV per atom below the state that HSE06 reaches without a search, which over the whole zone has no gap, or one under 0.05 eV.", "Atoms of V whose moments are alike in size in r²SCAN+U, at about 0.40 μB, have from 0.00 to 0.76 μB in it.", "Its electrons have less symmetry than the structure, which wasn't relaxed in that state.", "A distortion would probably widen the gap.", "The search can miss a lower state, and doesn't try orders of the charges or orbitals that need a larger cell.", "The gap is from a k-mesh of 90 points, and changes by under 1% on one of 224.", "The structure was relaxed as a metal's, since r²SCAN+U leaves it no gap.", "The remaining notes are on the crystal's structure and ground state.", "The crystal comes out as a metal with its U, which suits insulators: a U favours moments, and an order of charges or orbitals that would open a gap can be missed."]}, "run_times": {"this_property": ["HSE06 single point (15 atoms, 90 k-points, spin-polarised): 4.0 min on 16 vCPUs (Intel Xeon).", "HSE06 search for a lower state of the electrons (15 atoms, 90 k-points, spin-polarised): 38 min on 16 vCPUs (Intel Xeon).", "HSE06 single point with a search for the band edges (15 atoms, 90 k-points, spin-polarised): 2.7 min on 16 vCPUs (Intel Xeon).", "HSE06 single point with a search for the band edges, on a denser k-mesh (15 atoms, 224 k-points, spin-polarised): 6.7 min on 16 vCPUs (Intel Xeon).", "HSE06 single point, repeated for the band edges of the state without a search (15 atoms, 90 k-points, spin-polarised): 3.1 min on 16 vCPUs (Intel Xeon).", "HSE06 single point for the band edges of the state without a search (15 atoms, 90 k-points, spin-polarised): 79 s on 16 vCPUs (Intel Xeon).", "Together these used 15 vCPU-hours."]}}